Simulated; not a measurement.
{"formula": "Ga2Se3", "space_group": "Cc", "property": "the band gap in LAK, TASK, mTASK or HLE17, semilocal stand-ins for a hybrid", "method": {"name": "a meta-GGA made for gaps, starting from the crystal as relaxed in r²SCAN", "program": "VASP 6.6.1", "settings": {"functional": "TASK"}, "run_in": "TASK", "in_general": "Each meta-GGA is self-consistent on the ground state's structure and magnetic order, without spin–orbit coupling. In our tests against measured gaps, mean errors for s–p semiconductors and wide-gap insulators were: TASK +0.1 and −0.5 eV, mTASK +0.4 and +0.5, LAK −0.2 and −2.4, HLE17 −0.3 and −1.7, and r²SCAN −0.6 and −2.5. All were low for oxides with empty d shells, and TASK averaged −0.7 in oxides and fluorides. VASP gives the levels, and our own scripts find the band edges. Any check in GPAW calls Libxc through a wrapper of our own for LAK and HLE17, and makes some of its PAW files afresh."}, "values": {"band_gap_in_TASK_in_eV": 2.36, "excess_of_the_least_direct_gap_over_the_band_gap_in_TASK_in_eV": 0}, "structure": {"cell": {"a": 6.727, "b": 11.829, "c": 6.696, "beta": 108.6}, "sites": [["Ga", "4a", 0, 0.085, 0], ["Ga", "4a", 0.032, 0.2514, 0.5036], ["Se", "4a", 0.1342, 0.4146, 0.3631], ["Se", "4a", 0.145, 0.2565, 0.8898], ["Se", "4a", 0.1617, 0.0782, 0.3849]], "relaxed_in": "r²SCAN", "starting_structure": "a measured one from the Crystallography Open Database"}, "notes_on_the_results": {"notes": ["Band gap in TASK, by VASP, on the structure that r²SCAN gave: 2.36 eV, direct, at Γ.", "Band gap in r²SCAN itself, by our DFT code in the ground state: 1.62 eV, direct, at Γ."]}, "run_times": {"this_calculation": ["VASP, TASK ground state and band-edge search (10 atoms, 36 k-points): 2.9 min on 16 vCPUs (Intel Xeon)."]}}